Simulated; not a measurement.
{"fragment": "CH3OH", "formula": "CH4O", "face": "Al₃Sc(111)", "about": "Part of a network of reactions for the thermal atomic layer deposition of Al3Sc on itself. The slab was cut from the crystal at rev-vdW-DF2's lattice (a = 4.094 Å), and is 7.3 Å thick, with its lowest 50% of atoms held and Al and Sc outermost. In rev-vdW-DF2 it had the lowest surface energy of 9 endings of 5 low-index faces that aren't polar, each in its smallest cell, at chemical potentials midway between those of the film's equilibria with its two neighbouring solids. In rev-vdW-DF2's tests of this slab with Cl, CO and an adatom, a finer k-mesh than the energies' moved an energy of adsorption by up to 0.03 eV (2.3%), a wider cell (where the site was the same) by 0.04 eV (2.8%), and more held layers by 0.11 eV (7.6%), where the percentages are of those energies' mean size.", "method": "Plane-wave PAW DFT. rev-vdW-DF2 made the structures and vibrations, from starts that learned potentials proposed, and r²SCAN+rVV10, optB88-vdW and RPBE are single points on those structures. optB88-vdW is close kin to rev-vdW-DF2, so their agreement shows little, and RPBE has no dispersion, so it binds large fragments too weakly. A star marks what is adsorbed. Each fragment is alone in its cell on a clean face, where a film that grows is crowded and rough. Energies are electronic, with no zero-point energy unless they say so. The slab is Al48Sc16, with its lowest 32 atoms held, in a cell of 1.16 nm² by 25 Å, with a dipole correction. Its k-mesh is 2×2 shifted for structures and 3×3 shifted for energies, which are extrapolated from a Gaussian smearing of 0.2 eV. Each energy had a search for lower electronic states. rev-vdW-DF2's also tested for a magnet, and the other methods have spin only where it found one. Free molecules and solids were relaxed in rev-vdW-DF2 too, in cells and meshes of their own, and each method has one cutoff for them and the slab. Atoms count as bonded within 1.22 times the sum of their covalent radii plus 0.1 Å, and hollows of different stacking aren't told apart. Wavenumbers are with the slab held still, so by the reduced mass the stretch of a bond to one of its atoms is too low, by up to about half where that atom is much the lighter.", "search": "The learned potential PET-MAD relaxed 40 starts, which were made by docking it at random sites. It then tried 16 changes to the lowest. Another learned potential relaxed 96 more starts. DFT relaxed 3 of the proposed structures.", "known_errors": ["Against 9 binding energies of H, O and small molecules on Ru, Rh and Ir, derived from measurements, the mean absolute error was 0.33 eV (29% of the mean size) in rev-vdW-DF2, 0.49 (43%) in r²SCAN+rVV10, 0.33 (29%) in optB88-vdW and 0.29 (25%) in RPBE. In rev-vdW-DF2, all of them were too strong. RPBE's error is mostly that of NH₃ and two alkanes, which it binds too weakly or not at all. In rev-vdW-DF2, 7 differences between them of over 0.2 eV (0.61 on average) were 25% off, and 100% had the right sign. So rev-vdW-DF2 missed our pass mark (0.2 eV and 25%, with differences under 50% off and 85% right in sign). Trends between faces are barely tested. No measured case had a halogen, a precursor or a large ligand, or was on Mo or a compound.", "A random 75 early fragments were searched again, about three times as hard and from another seed. In rev-vdW-DF2 that found a state over 0.1 eV lower (3% of a mean formation energy) in 6 of them, by at most 0.8 eV. The larger ones among them had had about 50 to 65 starts on PET-MAD, where later ones have 112."], "adsorption_energy_eV": {"reaction": "CH3OH(g) → CH3OH*", "rev-vdW-DF2": -0.9, "r²SCAN+rVV10": -0.98, "optB88-vdW": -0.93, "RPBE": -0.41, "range": "0.57 eV, 71% of their mean size (0.08 eV without RPBE)", "signs": "agree"}, "formation_energy_eV": {"reaction": "CH4(g) + H2O(g) → CH3OH* + H2(g)", "rev-vdW-DF2": 0.28, "r²SCAN+rVV10": 0.3, "optB88-vdW": 0.22, "RPBE": 0.88, "range": "0.66 eV, 157% of their mean size (0.08 eV without RPBE)", "signs": "agree"}, "desorption": {"about": "Whole, by detailed balance with an ideal gas, assuming that every collision sticks with no barrier, on 15 sites a nm². It may react sooner. The adsorbate's atoms vibrate harmonically on a rigid slab, with imaginary modes and those under 50 cm⁻¹ raised to that, which understates the entropy of what is loosely bound.", "°C": [200, 300, 400], "rev-vdW-DF2_zero_point_change_on_adsorbing_eV": 0.04, "free_energy_of_adsorption_at_10_Pa_eV": {"rev-vdW-DF2": [0.25, 0.47, 0.69], "r²SCAN+rVV10": [0.16, 0.39, 0.61], "optB88-vdW": [0.21, 0.44, 0.66], "RPBE": [0.73, 0.96, 1.18]}, "log10_rate_constant_per_s": {"rev-vdW-DF2": [6.8, 8.2, 9.2], "r²SCAN+rVV10": [5.9, 7.5, 8.6], "optB88-vdW": [6.4, 8.0, 9.0], "RPBE": [12.0, 12.5, 12.9], "range": [6.1, 5.0, 4.3], "range_without_RPBE": [0.9, 0.7, 0.6]}}, "in_rev-vdW-DF2": {"bonded": "O to 1 Sc", "bonds_to_the_slab_Å": {"O5–Sc(s)": [2.25]}, "own_bonds_Å": {"C1–H2": 1.1, "C1–H3": 1.1, "C1–H4": 1.1, "C1–O5": 1.45, "O5–H6": 0.98}, "bader_charge_e": -0.05, "bader_charges_e": {"C1": 0.45, "H2": 0.04, "H3": 0.02, "H4": 0.02, "O5": -1.14, "H6": 0.56}, "work_function_eV": {"clean": 4.43, "with_it": 3.76}, "d_band_centre_of_the_bonded_atoms_when_clean_eV": 1.95, "largest_move_of_a_slab_atom_Å": 0.17, "wavenumbers_cm-1": "34 59 83 127 172 239 357 972 1038 1132 1294 1416 1435 1445 2934 3011 3043 3567", "structure_Å": "C1 0.00 0.00 3.22; H2 -0.73 -0.78 2.97; H3 -0.22 0.41 4.22; H4 1.01 -0.43 3.19; O5 -0.15 1.03 2.22; H6 0.43 1.79 2.43; Sc(s) -0.19 0.90 -0.03"}, "run_times": ["a search for a fragment's poses with the learned potential PET-MAD (70 atoms): 128 s on 16 vCPUs (AMD EPYC).", "relaxations with a learned potential, and not DFT (70 atoms): 18 s on one shared H100.", "rev-vdW-DF2 relaxation of a slab, 4 runs (64 to 70 atoms): 17 to 245 s each on 16 vCPUs (AMD EPYC, Intel Xeon).", "rev-vdW-DF2 single point on a slab, with a search for lower electronic states, 3 runs (64 to 70 atoms): 14 to 320 s each on 16 vCPUs (AMD EPYC, Intel Xeon).", "r²SCAN+rVV10 single point on a slab, with a search for lower electronic states, 2 runs (64 to 70 atoms): 59 to 88 s each on 16 vCPUs (AMD EPYC).", "optB88-vdW single point on a slab, with a search for lower electronic states, 2 runs (64 to 70 atoms): 23 to 47 s each on 16 vCPUs (AMD EPYC, Intel Xeon).", "RPBE single point on a slab, with a search for lower electronic states, 2 runs (64 to 70 atoms): 12 to 15 s each on 16 vCPUs (AMD EPYC).", "rev-vdW-DF2 force constants of an adsorbate by finite differences in the DFT code (70 atoms): 788 s on 16 vCPUs (Intel Xeon)."]}